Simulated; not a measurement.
{"formula": "HfTa3Mn4", "space_group": "P4/mmm", "property": "Bader charges", "method": {"name": "r²SCAN, with Bader's analysis of the density", "program": "our DFT code", "known_error": "In our tests on over 100 crystals, our DFT code's and VASP's mean charges of an element differed by 0.01 e in the median, and by about 0.3 e at most, in perchlorates, where our DFT code's match a calculation with all the electrons."}, "notes": ["Sites are numbered by element in the order of the structure's list, and are given only where an element's atoms differ by 0.05 e or more.", "A Bader charge is not an oxidation state: in a salt it's usually smaller, and in an alloy it also counts how the atoms share the space.", "Our own script averages the atoms' charges, and gives any maximum of the density on a bond between two like atoms of a non-metal or metalloid to those atoms.", "Electrons between the atoms, as in an electride, count as an atom's unless the density has a maximum there.", "The values leave out spin–orbit coupling."], "caution": "The crystal's structure or ground state is in some doubt; see the notes after the results.", "values": {"mean_charges_e": {"Hf": 1.16, "Ta": 0.71, "Mn": -0.82}, "charges_of_unlike_sites_e": {"Mn1": -0.94, "Mn2": -0.71}, "mean_basin_volumes_Å3": {"Hf": 13.8, "Ta": 14.7, "Mn": 14.4}}, "structure": {"cell": {"a": 3.064, "c": 12.305}, "sites": [["Hf", "1a", 0, 0, 0], ["Ta", "1b", 0, 0, 0.5], ["Ta", "2g", 0, 0, 0.2519], ["Mn", "2h", 0.5, 0.5, 0.1341], ["Mn", "2h", 0.5, 0.5, 0.3779]], "relaxed_in": "r²SCAN", "starting_structure": "a calculated one from the Alexandria database"}, "ground_state": {"method": "r²SCAN", "program": "our DFT code", "energy_above_hull_meV_per_atom": 49, "magnetic_order": "ferromagnetic", "kind_of_order_is_decided_in_this_method": false}, "notes_on_the_results": {"notes": ["The remaining notes are on the crystal's structure and ground state.", "The magnetic order is undecided, since the lowest states are too close to rank with confidence. DFT often gives a metal weak moments that the real one lacks, so this one's may not be real."]}, "run_times": {"this_property": ["Our DFT code, r²SCAN single point with Bader charges (8 atoms, 768 k-points, spin-polarised): 2.0 min on 4 vCPUs (AMD EPYC)."]}}